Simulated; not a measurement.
{"formula": "Rb4KCuSb2", "space_group": "R-3m", "property": "electric field gradients and quadrupole couplings", "method": {"name": "r²SCAN+rVV10", "program": "dft", "known_error": "In our tests on 74 crystals, 83 quadrupole couplings of various elements lay typically 10% from the measured ones, and within 25% four times in five, though small ones can be far off."}, "notes": ["The gradients are for atoms at rest. Vzz is the tensor's principal value of largest size. A coupling is the size of eQVzz/h, for the isotope's tabulated quadrupole moment Q (Stone, IAEA, INDC(NDS)-0833, 2021). A site's number counts its element's sites in the structure's order.", "Spin–orbit coupling is left out, which can move the gradients at and beside Sb. In our tests it moved some heavy elements' by next to nothing, and Bi's in Bi₂Se₃ by over half.", "The remaining notes are on the crystal's structure and ground state.", "Without spin–orbit coupling, a narrow gap in r²SCAN+rVV10 of a compound of Sb, Te, Hg or Tl can be too wide as well as too narrow."], "values": {"sites": {"Rb1": {"Vzz_1e21_V_per_m2": 4.12, "asymmetry": 0.0, "isotope": "87Rb", "quadrupole_coupling_size_MHz": 13.3, "highest_NQR_line_MHz": 6.65}, "Rb2": {"Vzz_1e21_V_per_m2": 2.65, "asymmetry": 0.0, "isotope": "87Rb", "quadrupole_coupling_size_MHz": 8.57, "highest_NQR_line_MHz": 4.28}, "K": {"Vzz_1e21_V_per_m2": -0.052, "asymmetry": 0.0, "isotope": "39K", "quadrupole_coupling_size_MHz": 0.076, "highest_NQR_line_MHz": 0.038}, "Cu": {"Vzz_1e21_V_per_m2": -8.49, "asymmetry": 0.0, "Vzz_axis": "along c (towards a neighbouring Sb)", "isotope": "63Cu", "quadrupole_coupling_size_MHz": 45.1, "highest_NQR_line_MHz": 22.6}, "Sb": {"Vzz_1e21_V_per_m2": 0.104, "asymmetry": 0.0, "isotope": "121Sb", "quadrupole_coupling_size_MHz": 1.36, "highest_NQR_line_MHz": 0.408}}}, "structure": {"cell": {"a": 6.116, "c": 28.431}, "sites": [["Rb", "6c", 0, 0, 0.1394], ["Rb", "6c", 0, 0, 0.284], ["K", "3a", 0, 0, 0], ["Cu", "3b", 0, 0, 0.5], ["Sb", "6c", 0, 0, 0.4129]], "relaxed_in": "r²SCAN+rVV10", "starting_structure": "a calculated one from the Open Quantum Materials Database"}, "ground_state": {"method": "r²SCAN+rVV10", "program": "dft", "energy_above_hull_meV_per_atom": 25, "magnetic_order": "none"}, "notes_on_the_results": {"notes": ["By Löwdin's projections, Cu's d orbitals hold 9.85 electrons, and dxy + dx²−y² − (dxz + dyz)/2 − dz² is +0.11, with z along the axis of Vzz. These counts move charge from anions to cations, so they compare only between sites with like neighbours, and to about 0.03 electron. A positive imbalance makes Vzz more positive, but uneven p orbitals, which aren't counted, often outweigh it."]}, "run_times": {"this_property": ["r²SCAN+rVV10 single point with electric field gradients (8 atoms, 196 k-points): 30 s on 4 vCPUs (Intel Xeon).", "r²SCAN+rVV10 single point (8 atoms, 196 k-points): 19 s on 4 vCPUs (AMD EPYC).", "Together these used 3.3 vCPU-minutes."]}}